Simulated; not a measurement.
{"formula": "AuSn2GeTe4", "space_group": "P2/m", "property": "Mössbauer parameters", "of": {"nucleus": "119Sn"}, "method": {"name": "r²SCAN+rVV10", "program": "dft", "known_error": "In our tests its isomer shifts missed 27 measured ones by 0.12 mm/s on average, and its splittings were typically a quarter off, and too large for tin(II)."}, "notes": ["The parameters are for atoms at rest. Velocities are for the γ ray of 23.87 keV. The splitting has the sign of eQVzz, for the excited level's tabulated quadrupole moment Q of −132 mb (Stone, IAEA, INDC(NDS)-0833, 2021). A site's number counts its element's sites in the structure's order.", "The isomer shift is against CaSnO₃ or SnO₂, from the density at the nucleus by a straight line that is fitted to the measured shifts of 27 sites. How well it ranks similar crystals hasn't been tested.", "Spin–orbit coupling is left out, which can move the gradients at and beside Au, Sn and Te. In our tests it moved some heavy elements' by next to nothing, and Bi's in Bi₂Se₃ by over half."], "caution": "Some of these results are doubtful; see the notes after them.", "structure": {"cell": {"a": 7.404, "b": 4.273, "c": 7.427, "beta": 110.09}, "sites": [["Au", "1a", 0, 0, 0], ["Sn", "1e", 0.5, 0.5, 0], ["Sn", "1g", 0.5, 0, 0.5], ["Ge", "1f", 0, 0.5, 0.5], ["Te", "2m", 0.2353, 0, 0.7434], ["Te", "2n", 0.2313, 0.5, 0.2412]], "relaxed_in": "r²SCAN+rVV10", "starting_structure": "a calculated one from the Alexandria database"}, "values": {"sites": {"Sn1": {"isomer_shift_mm_per_s": 3.22, "quadrupole_splitting_mm_per_s": 0.14, "Vzz_1e21_V_per_m2": -1.63, "asymmetry": 0.05, "Vzz_axis": "at 69° to its shortest bond (to Te)"}, "Sn2": {"isomer_shift_mm_per_s": 2.86, "quadrupole_splitting_mm_per_s": 0.05}}, "mean_isomer_shift_mm_per_s": 3.04}, "ground_state": {"method": "r²SCAN+rVV10", "program": "dft", "energy_above_hull_meV_per_atom": 52, "magnetic_order": "none"}, "notes_on_the_results": {"notes": ["At Sn2, a coarser mesh of k-points changes the quadrupole splitting by 0.03 mm/s.", "So its gradient, in 10²¹ V/m², isn't given as a value: Vzz = −0.58 at 62° to its shortest bond (to Te) and η = 0.32.", "By Löwdin's projections, Sn1's valence shell holds 1.80 s and 2.07 p electrons, of which the p orbital along the axis of Vzz holds 0.70 electrons, and the two across it 0.68 each on average; Sn2's valence shell holds 1.74 s and 2.15 p electrons, of which the p orbital along the axis of Vzz holds 0.72 electrons, and the two across it 0.72 each on average. These counts move charge from anions to cations, so they compare only between sites with like neighbours, and to about 0.03 electron. In our tests an imbalance of under 0.2 electron followed the gradient poorly. In a few test crystals an s electron was worth about +3.6 mm/s of shift, and a p electron −0.4."]}, "run_times": {"this_property": ["r²SCAN+rVV10 single point with electric field gradients, 2 runs (8 atoms): 20 s (864 k-points) and 37 s (1,760 k-points) on 16 vCPUs (AMD EPYC).", "r²SCAN+rVV10 single point (8 atoms, 384 k-points): 15 s on 16 vCPUs (AMD EPYC).", "Together these used 19 vCPU-minutes."]}}